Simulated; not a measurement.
{"formula": "La2CuZnO6", "space_group": "R-3", "property": "Bader charges", "method": {"name": "r²SCAN, with Bader's analysis of the density", "program": "our DFT code", "known_error": "In our tests on over 100 crystals, our DFT code's and VASP's mean charges of an element differed by 0.01 e in the median, and by about 0.3 e at most, in perchlorates, where our DFT code's match a calculation with all the electrons."}, "notes": ["A Bader charge is not an oxidation state: in a salt it's usually smaller, and in an alloy it also counts how the atoms share the space.", "Our own script averages the atoms' charges, and gives any maximum of the density on a bond between two like atoms of a non-metal or metalloid to those atoms.", "Electrons between the atoms, as in an electride, count as an atom's unless the density has a maximum there.", "The remaining notes are on the crystal's structure and ground state.", "Without a U, r²SCAN can turn an insulating oxide or halide with moments into a metal.", "r²SCAN can give a metal moments that are too large, or that the real one lacks, and can choose the wrong order."], "caution": "The crystal's structure or ground state is in some doubt; see the notes after the results.", "values": {"mean_charges_e": {"La": 2.17, "Cu": 1.46, "Zn": 1.44, "O": -1.21}, "mean_basin_volumes_Å3": {"La": 17.3, "Cu": 6.9, "Zn": 7.5, "O": 11.4}}, "structure": {"cell": {"a": 5.542, "c": 13.214}, "sites": [["La", "6c", 0, 0, 0.2493], ["Cu", "3a", 0, 0, 0], ["Zn", "3b", 0, 0, 0.5], ["O", "18f", 0.0086, 0.4453, 0.7491]], "relaxed_in": "r²SCAN", "starting_structure": "a calculated one from the Alexandria database"}, "ground_state": {"method": "r²SCAN", "program": "our DFT code", "energy_above_hull_meV_per_atom": 46, "magnetic_order": "ferromagnetic"}, "notes_on_the_results": {"notes": ["The remaining notes are on the crystal's structure and ground state.", "The Cu ions lie on a symmetry axis and, by a rough count from the net moment, may have their d level partly filled, and no run started from a Jahn–Teller distortion that alternates from ion to ion. So r²SCAN could have missed a gap that needs such a distortion, or an order of the orbitals or charges."]}, "run_times": {"this_property": ["Our DFT code, r²SCAN single point with Bader charges (10 atoms, 1,024 k-points, spin-polarised): 58 s on 16 vCPUs (Intel Xeon)."]}}